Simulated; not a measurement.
{"formula": "MgAuZn2", "space_group": "Pmmn", "property": "Mössbauer parameters", "of": {"nucleus": "197Au"}, "method": {"name": "r²SCAN", "program": "dft", "known_error": "Those of linear gold(I) were 11 to 38% too small, and those of square-planar gold(III) up to 1.9 mm/s off, most of all where the measured one is near zero."}, "notes": ["Spin–orbit coupling is left out, which can move the gradients at and beside Au. In our tests it moved some heavy elements' by next to nothing, and Bi's in Bi₂Se₃ by over half.", "The line was fitted to shifts from −1.47 to +2.45 mm/s, so one outside that range may be further off."], "structure": {"origin_choice": 2, "cell": {"a": 4.556, "b": 5.691, "c": 4.866}, "sites": [["Mg", "2a", 0.25, 0.25, 0.1449], ["Au", "2b", 0.25, 0.75, 0.1759], ["Zn", "4e", 0.25, 0.5062, 0.6579]], "relaxed_in": "r²SCAN", "starting_structure": "a calculated one from the Alexandria database"}, "values": {"sites": {"Au": {"isomer_shift_mm_per_s": null, "quadrupole_splitting_mm_per_s": -0.55, "Vzz_1e21_V_per_m2": -5.06, "asymmetry": 0.4, "Vzz_axis": "along c"}}}, "ground_state": {"method": "r²SCAN", "program": "dft", "energy_above_hull_meV_per_atom": 25, "magnetic_order": "none"}, "notes_on_the_results": {"notes": ["The parameters are for atoms at rest. Velocities are for the γ ray of 77.3 keV. The splitting has the sign of eQVzz, for the ground level's tabulated quadrupole moment Q of +547 mb (Stone, IAEA, INDC(NDS)-0833, 2021).", "At Au the isomer shift comes out as +3.40 mm/s.", "At Au, a coarser mesh of k-points changes the quadrupole splitting by 0.04 mm/s.", "By Löwdin's projections in the DFT code, Au's d orbitals hold 9.78 electrons, and dxy + dx²−y² − (dxz + dyz)/2 − dz² is 0.00, with z along the axis of Vzz. These counts move charge from anions to cations, so they compare only between sites with like neighbours, and to about 0.03 electron. A positive imbalance makes Vzz more positive, but uneven p orbitals, which aren't counted, often outweigh it.", "The isomer shift is against a source in Pt, from the density at the nucleus by a straight line that is fitted to the measured shifts of 12 sites. It misses those by nearly a fifth of their range, so the shift isn't given as a value."]}, "run_times": {"this_property": ["r²SCAN single point with electric field gradients (8 atoms, 3,120 k-points): 59 s on 4 vCPUs (Intel Xeon).", "r²SCAN single point with electric field gradients on a coarser k-mesh as a check (8 atoms, 1,440 k-points): 64 s on 4 vCPUs (Intel Xeon).", "r²SCAN single point (8 atoms, 672 k-points): 22 s on 4 vCPUs (AMD EPYC).", "Together these used 9.7 vCPU-minutes."]}}